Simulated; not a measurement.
{"series": "The Al vacancy on CuAl2 (θ phase)", "what_changes": "the face", "about": "These values are gathered from the members' own records, and the series may have further members that aren't given here. A pair of members is compared in the methods that have both. The methods disagree on it if two put it in opposite orders, each by more than any stated margin, and it's otherwise too close to tell if one is within that margin. Signs are counted likewise. A percentage is null where the mean size is within the margin. Agreement between methods doesn't show that they're right.", "quantities": [{"quantity": "its migration barrier in the easiest direction, in eV", "methods_and_checks": ["Plane-wave DFT, on the structures of each member's meta-GGA, which began from a learned potential's search. PBEsol and RPBE are single points. A migration barrier is the highest saddle of the lowest route found on which the defect advances without end, over the lowest form that has the same atoms, which needn't lie on that route. The faces are bare and relaxed, and are ideal cuts unless a note says otherwise. A plane's energy here is the mean of an ideal cut's two sides, so a single face of another plane can be lower. This method missed its lab check. The main method differed from 11 measured barriers of a metal's own adatom, on faces of Al, Cu, Ir, Rh and W, by 22% on average (9 too high), and gave no value for 1 more. Our limit for passing is 20%. Vacancies, formation energies and compounds' faces are unchecked."], "members": [{"member": "(001)", "note": "Its cell has 96 sites.", "r²SCAN": 0.62, "PBEsol": 0.66, "RPBE": 0.58}, {"member": "(101)", "note": "Its cell has 96 sites. In r²SCAN the Al vacancy on (101) rests at 0 K as Al vacancy, Al on Cu's site and Cu on Al's site, which is 0.23 eV lower, and its barrier counts from there. From the route's own lowest form its barrier is 0.48 eV in r²SCAN. Its face's top atoms have shifted, to a form that DFT puts under the ideal cut. In r²SCAN the Al vacancy on (101) forms for under 0.15 eV, so in equilibrium this face wouldn't stay in this form.", "r²SCAN": 0.71, "PBEsol": 0.69, "RPBE": 0.58}, {"member": "(110)", "note": "Its cell has 98 sites. Its face's top atoms have shifted, to a form that DFT puts under the ideal cut.", "r²SCAN": 0.69, "PBEsol": 0.75, "RPBE": 0.57}, {"member": "(211)", "note": "Its cell has 92 sites. In r²SCAN the Al adatom on (211) forms for under 0.15 eV, so in equilibrium this face wouldn't stay as it was cut. In r²SCAN the Cu adatom on (211) forms for under 0.15 eV, so in equilibrium this face wouldn't stay as it was cut.", "r²SCAN": 0.43, "PBEsol": 0.46, "RPBE": 0.42}], "agreement": {"margin": 0.05, "all methods": {"on_each_member's_sign": {"agree": 4, "disagree": 0}, "on_each_pair's_order": {"agree": 3, "disagree": 0, "too_close_to_tell": 3}}, "PBEsol against r²SCAN": {"on_each_member's_sign": {"agree": 4, "disagree": 0}, "on_each_pair's_order": {"agree": 4, "disagree": 0, "too_close_to_tell": 2}, "mean_difference": 0.0275, "mean_absolute_difference_as_percent_of_the_mean_size": 6.1, "mean_absolute_difference_in_changes_between_members_as_percent_of_their_mean_size": 27.5}, "RPBE against r²SCAN": {"on_each_member's_sign": {"agree": 4, "disagree": 0}, "on_each_pair's_order": {"agree": 3, "disagree": 0, "too_close_to_tell": 3}, "mean_difference": -0.075, "mean_absolute_difference_as_percent_of_the_mean_size": 12.2, "mean_absolute_difference_in_changes_between_members_as_percent_of_their_mean_size": 48.4}}}, {"quantity": "its activation energy in the easiest direction, with its effective formation from the bulk at the exact composition, in eV", "methods_and_checks": ["Plane-wave DFT, on the structures of each member's meta-GGA, which began from a learned potential's search. PBEsol and RPBE are single points. A migration barrier is the highest saddle of the lowest route found on which the defect advances without end, over the lowest form that has the same atoms, which needn't lie on that route. The faces are bare and relaxed, and are ideal cuts unless a note says otherwise. A plane's energy here is the mean of an ideal cut's two sides, so a single face of another plane can be lower. This method missed its lab check. The main method differed from 11 measured barriers of a metal's own adatom, on faces of Al, Cu, Ir, Rh and W, by 22% on average (9 too high), and gave no value for 1 more. Our limit for passing is 20%. Vacancies, formation energies and compounds' faces are unchecked."], "members": [{"member": "(001)", "note": "Its cell has 96 sites.", "r²SCAN": 1.34, "PBEsol": 1.39, "RPBE": 1.12}, {"member": "(110)", "note": "Its cell has 98 sites. Its face's top atoms have shifted, to a form that DFT puts under the ideal cut.", "r²SCAN": 1.18, "PBEsol": 1.27, "RPBE": 0.93}, {"member": "(211)", "note": "Its cell has 92 sites. In r²SCAN the Al adatom on (211) forms for under 0.15 eV, so in equilibrium this face wouldn't stay as it was cut. In r²SCAN the Cu adatom on (211) forms for under 0.15 eV, so in equilibrium this face wouldn't stay as it was cut.", "r²SCAN": 0.81, "PBEsol": 0.88, "RPBE": 0.77}], "agreement": {"margin": 0.05, "all methods": {"on_each_member's_sign": {"agree": 3, "disagree": 0}, "on_each_pair's_order": {"agree": 3, "disagree": 0}}, "PBEsol against r²SCAN": {"on_each_member's_sign": {"agree": 3, "disagree": 0}, "on_each_pair's_order": {"agree": 3, "disagree": 0}, "mean_difference": 0.07, "mean_absolute_difference_as_percent_of_the_mean_size": 6.3, "mean_absolute_difference_in_changes_between_members_as_percent_of_their_mean_size": 7.5}, "RPBE against r²SCAN": {"on_each_member's_sign": {"agree": 3, "disagree": 0}, "on_each_pair's_order": {"agree": 3, "disagree": 0}, "mean_difference": -0.17, "mean_absolute_difference_as_percent_of_the_mean_size": 15.3, "mean_absolute_difference_in_changes_between_members_as_percent_of_their_mean_size": 39.6}}}]}